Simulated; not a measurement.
{"formula": "MnPt5Cu2", "space_group": "I4/mmm", "property": "optical response and colour of a metal", "method": {"name": "r²SCAN", "program": "dft", "known_error": "In our tests on 21 metals, its reflectance near 633 nm missed the measured one by 4 percentage points in the median, but by 19 to 28 in copper, TiN and AuAl₂, and in an earlier test by 38 in VN."}, "notes": ["The spectrum is that of independent particles, without local fields or spin–orbit coupling. The free electrons' damping isn't calculated, but taken as 0.1 eV. The transitions between bands are smeared by 0.1 eV, and their lifetimes, which would smooth peaks and dips, are left out.", "A reflectance is a flat surface's at normal incidence, and the colour is that of its mirror reflection in daylight. They and ε are means over polarisations. The film is free-standing and has that mean ε, and the sunlight is AM1.5G. The sphere is far smaller than the wavelength, and a value for a range is a mean over photon energy.", "r²SCAN puts the filled d bands of Cu too high, so any transitions from them begin too low, in a true metal by some tenths of an eV. These are the figures of the magnetic order that is given, and can change much with that order. The plasma energy and colour can be far off if the moments are false.", "The lowest plasmon is taken as the first energy at which ε₁ rises through zero with an ε₂ under 2, or under 5 if that zero is sharp. The strongest peak of energy loss can lie far higher. Over 8 eV ε₁ often grazes zero, so the plasmon can be many eV wide, and another zero could have counted. Its energy hasn't been tested against measurement.", "The remaining notes are on the crystal's structure and ground state.", "r²SCAN can give a metal moments that are too large, or that the real one lacks, and can choose the wrong order."], "structure": {"cell": {"a": 3.915, "c": 14.855}, "sites": [["Mn", "2a", 0, 0, 0], ["Pt", "2b", 0, 0, 0.5], ["Pt", "8g", 0, 0.5, 0.1306], ["Cu", "4e", 0, 0, 0.2506]], "relaxed_in": "r²SCAN", "starting_structure": "a calculated one from the Alexandria database"}, "values": {"unscreened_plasma_energy_of_free_electrons_eV": 4.63, "least_unscreened_plasma_energy_over_polarisations_eV": 3.91, "polarisation_of_plasmon_and_onset": "across c", "lowest_plasmon_eV": 22.86, "interband_onset_eV": null, "reflectance_percent": {"450 nm": 59, "550 nm": 63, "633 nm": 67, "650 nm": 67}, "permittivity_at_633_nm": {"ε1": -12, "ε2": 24}, "interband_ε2": {"0.5 eV": 106, "0.75 eV": 72, "1 eV": 58, "1.25 eV": 47, "1.5 eV": 35, "2 eV": 23, "3 eV": 15, "5 eV": 5.1}, "plasmonic_quality_−ε1/ε2_at_633_nm": 0.48, "colour_CIELAB": {"L*": 84, "a*": 1, "b*": 3, "C*": 3}, "sunlight_absorbed_by_an_opaque_piece_percent": 32, "daylight_through_a_10_nm_film_percent": 19, "width_of_hyperbolic_range_eV": 0.0, "absorption_of_a_small_sphere_in_water_um2_per_um3": {"400 to 700 nm": 13, "700 to 1350 nm": 3.3}, "mean_interband_ε2_from_800_to_2500_nm": 61}, "ground_state": {"method": "r²SCAN", "program": "dft", "energy_above_hull_meV_per_atom": 20, "magnetic_order": "ferromagnetic"}, "notes_on_the_results": {"notes": ["The free electrons' plasma energy is 4.63 eV (4.9 across c and 3.9 along c). The plasmon is given for light polarised across c, where the crystal conducts best. That polarisation's ε₁ first rises through zero at 7.27 eV, but with an ε₂ of 3.8 that is too damped to count as a plasmon. With such a loss a zero counts only if its width is under a fifth of its energy, and this one's width is 5.84 eV. The lowest zero that is sharp, or has little loss, is the plasmon at 22.86 eV.", "For light polarised across c, the ε₂ of the transitions between bands is already over 1 at 0.3 eV, the lowest energy that is looked at, so no onset is given. A clear window, in which it stays under 1 just above the plasmon, is looked for only where the plasmon lies under 5 eV.", "At 633 nm, depending on the polarisation, it reflects 65% across c and 70% along c, a contrast of 5 points.", "The absorption of a small sphere of it in water has no strong, clear peak between 0.5 and 5 eV, but rises to 102 μm² per μm³ by 5 eV. The sphere's plasmon needs ε₁ near −3.5 and a small ε₂.", "From 6.03 eV to 6.55 eV, ε₁ is negative for one polarisation and positive for another, and that is the widest of several such stretches. But to count as hyperbolic it has to be larger in size than ε₂ in both, and no such range is 0.05 eV wide. Within that stretch it comes nearest at 6.22 eV, where ε is −0.47 + 5.0i across c and 0.41 + 4.5i along c."]}, "run_times": {"this_property": ["r²SCAN single point with independent-particle optics (8 atoms, 784 k-points, 392-point k-mesh for the optics, 141 bands, k·p interpolation between the k-points, spin-polarised): 5.3 min on 4 vCPUs (Intel Xeon)."]}}